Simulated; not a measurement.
{"formula": "Ni2InGa2", "space_group": "P-3m1", "property": "orbital make-up of the electronic states", "method": {"name": "r²SCAN, with Löwdin's projections of the states", "program": "our DFT code", "known_error": "In our tests on 61 crystals, our DFT code and VASP agreed within 0.05 eV on a centre and 1 point on a share nine times in ten, but another choice of orbitals often changes a share by 10 to 60% of itself, and typically moves a centre by 0.1 eV, or by 0.3 for an early metal's d and 0.7 for a metal's p."}, "notes": ["Our DFT code projects the states on free atoms' orbitals, made orthogonal by Löwdin's method, and our own script averages over energy, so counts and shares are approximate.", "A shell's centre is the mean energy of the middle 80% of its filled states, over all its element's atoms, and its marks are the means around their 10% and 90% points. Its count includes its share of the bonds, so a formally empty shell has one too.", "Energies are from the Fermi level, and states are counted down to −12 eV, or −17 for In 5s, In 5p, Ga 4s and Ga 4p. A shell may have gaps between its marks, so its centre is a mean and needn't be a level. Weight in a distant band can pull a mark far out, and the centre too.", "Densities of states are of both spins, and are converged to about 5%, except beside narrow peaks and in dips. Those at the Fermi level are averaged over about 0.1 eV, so beside a steep edge they take in its tail.", "The rest of the states lies in shells that aren't named, such as most elements' outer s, or in no orbital, as between the atoms. Most metals' empty p shells aren't projected on, so their neighbours' counts and shares take in part of that weight.", "These states are calculated without spin–orbit coupling, which would split In 5p."], "values": {"filled_shells": {"Ni 3d": {"electrons_per_atom": 8.9, "centre_eV": -2.04, "lower_mark_eV": -3.5, "upper_mark_eV": -1.0}, "In 5s": {"electrons_per_atom": 1.1, "centre_eV": -6.41, "lower_mark_eV": -9.8, "upper_mark_eV": -2.8}, "In 5p": {"electrons_per_atom": 2.1, "centre_eV": -4.2, "lower_mark_eV": -8.8, "upper_mark_eV": -0.9}, "Ga 4s": {"electrons_per_atom": 1.1, "centre_eV": -6.78, "lower_mark_eV": -9.9, "upper_mark_eV": -3.0}, "Ga 4p": {"electrons_per_atom": 2.2, "centre_eV": -3.78, "lower_mark_eV": -8.3, "upper_mark_eV": -0.9}}, "states_at_the_fermi_level_per_eV_per_atom": 0.3, "mean_states_per_eV_per_atom_in_ranges_from_the_fermi_level": {"−1.5 to 0 eV": 0.74, "−0.3 to 0 eV": 0.31, "0 to 0.3 eV": 0.28, "0 to 1.5 eV": 0.24}, "shares_at_the_fermi_level_percent": {"Ni 3d": 49, "Ga 4p": 25, "In 5p": 12, "Ga 4s": 5, "In 5s": 2, "the rest": 6}, "states_at_the_fermi_level_per_eV_per_atom_of_its_element": {"Ni 3d": 0.37, "In 5s": 0.034, "In 5p": 0.19, "Ga 4s": 0.04, "Ga 4p": 0.19}}, "structure": {"cell": {"a": 4.248, "c": 4.832}, "sites": [["Ni", "2d", "1/3", "2/3", 0.1481], ["In", "1a", 0, 0, 0], ["Ga", "2d", "1/3", "2/3", 0.64]], "relaxed_in": "r²SCAN", "starting_structure": "a calculated one from the Alexandria database"}, "ground_state": {"method": "r²SCAN", "program": "our DFT code", "energy_above_hull_meV_per_atom": 69, "magnetic_order": "none"}, "notes_on_the_results": {"notes": ["Within 1.5 eV of the Fermi level the density of states, per eV and atom and averaged over about 0.1 eV, is highest (2.60) at the lower end of that range. Within 1.5 eV of the Fermi level it is lowest (0.19) at +1.05 eV."]}, "run_times": {"this_property": ["Our DFT code, r²SCAN single point with density of states (5 atoms, 800 k-points, 4,536-point k-mesh for the density of states): 20 s on 4 vCPUs (AMD EPYC)."]}}